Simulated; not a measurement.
{"formula": "Ta6W5Mo", "space_group": "Immm", "property": "Bader charges", "method": {"name": "r²SCAN, with Bader's analysis of the density", "program": "our DFT code", "known_error": "In our tests on over 100 crystals, our DFT code's and VASP's mean charges of an element differed by 0.01 e in the median, and by about 0.3 e at most, in perchlorates, where our DFT code's match a calculation with all the electrons."}, "notes": ["Sites are numbered by element in the order of the structure's list, and are given only where an element's atoms differ by 0.05 e or more.", "A Bader charge is not an oxidation state: in a salt it's usually smaller, and in an alloy it also counts how the atoms share the space.", "Our own script averages the atoms' charges, and gives any maximum of the density on a bond between two like atoms of a non-metal or metalloid to those atoms.", "Electrons between the atoms, as in an electride, count as an atom's unless the density has a maximum there.", "The values leave out spin–orbit coupling."], "structure": {"cell": {"a": 4.56, "b": 6.448, "c": 13.679}, "sites": [["Ta", "4g", 0, 0.251, 0], ["Ta", "8l", 0, 0.2495, 0.3337], ["W", "2b", 0, 0.5, 0.5], ["W", "4i", 0, 0, 0.1665], ["W", "4j", 0.5, 0, 0.3325], ["Mo", "2c", 0.5, 0.5, 0]], "relaxed_in": "r²SCAN", "starting_structure": "a calculated one from the Alexandria database"}, "values": {"mean_charges_e": {"Ta": 0.67, "W": -0.72, "Mo": -0.42}, "charges_of_unlike_sites_e": {"W1": -0.75, "W2": -0.68, "W3": -0.75}, "mean_basin_volumes_Å3": {"Ta": 14.8, "W": 19.0, "Mo": 17.3}}, "ground_state": {"method": "r²SCAN", "program": "our DFT code", "energy_above_hull_meV_per_atom": 10, "magnetic_order": "none"}, "run_times": {"this_property": ["Our DFT code, r²SCAN single point with Bader charges (12 atoms, 480 k-points): 28 s on 16 vCPUs (AMD EPYC)."]}}